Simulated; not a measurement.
{"formula": "YZrIr", "space_group": "P-62m", "property": "Bader charges", "method": {"name": "r²SCAN, with Bader's analysis of the density", "program": "our DFT code", "known_error": "In our tests on over 100 crystals, our DFT code's and VASP's mean charges of an element differed by 0.01 e in the median, and by about 0.3 e at most, in perchlorates, where our DFT code's match a calculation with all the electrons."}, "notes": ["Sites are numbered by element in the order of the structure's list, and are given only where an element's atoms differ by 0.05 e or more.", "A Bader charge is not an oxidation state: in a salt it's usually smaller, and in an alloy it also counts how the atoms share the space.", "Our own script averages the atoms' charges, and gives any maximum of the density on a bond between two like atoms of a non-metal or metalloid to those atoms.", "Electrons between the atoms, as in an electride, count as an atom's unless the density has a maximum there.", "The values leave out spin–orbit coupling."], "caution": "The crystal's structure or ground state is in some doubt; see the notes after the results.", "values": {"mean_charges_e": {"Y": 1.61, "Zr": 1.24, "Ir": -2.85}, "charges_of_unlike_sites_e": {"Ir1": -3.14, "Ir2": -2.71}, "mean_basin_volumes_Å3": {"Y": 16.0, "Zr": 16.6, "Ir": 34.1}}, "structure": {"cell": {"a": 7.039, "c": 4.655}, "sites": [["Y", "3f", 0.417, 0, 0], ["Zr", "3g", 0.7433, 0, 0.5], ["Ir", "1a", 0, 0, 0], ["Ir", "2d", "1/3", "2/3", 0.5]], "relaxed_in": "r²SCAN", "starting_structure": "a calculated one from the Alexandria database"}, "ground_state": {"method": "r²SCAN", "program": "our DFT code", "energy_above_hull_meV_per_atom": 71, "magnetic_order": "none"}, "notes_on_the_results": {"notes": ["The remaining notes are on the crystal's structure and ground state.", "The crystal lies 71 meV per atom above another structure of this formula, one built by analogy with a form of YIrSi, in space group Pnma."]}, "run_times": {"this_property": ["Our DFT code, r²SCAN single point with Bader charges (9 atoms, 539 k-points): 27 s on 4 vCPUs (Intel Xeon)."]}}